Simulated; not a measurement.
{"formula": "ZnSeO3", "space_group": "Pbca", "property": "lattice thermal conductivity", "of": {"temperature_K": 300}, "method": {"name": "the phonons' Boltzmann equation with three-phonon, four-phonon and isotope scattering, and wave-like tunnelling between branches, on forces from r²SCAN", "program": "The DFT code, phono3py 4.13 and FourPhonon 1.3, with our own scripts for the force constants", "known_error": "In our test of r²SCAN near 300 K on 44 crystals that are bonded in three dimensions, it lay typically 13% above single crystals' measured values and 50% above polycrystals', and one in ten was off by a factor of 2."}, "notes": ["The conductivity is a mean over directions, for the perfect lattice as it is at 0 K, whether or not that survives to this temperature.", "The force constants were fitted to the forces in 36 randomly displaced supercells, with Born charges found by perturbation theory with r²SCAN.", "The strongest bonds set the cubic forces' share, which says little of a loosely held atom.", "The carriers' medians are weighted by the heat that each mode carries, and that of the free path needn't be the product of the other two. These medians follow whichever modes still carry the heat, so more scattering can raise them.", "Branches are counted from the lowest at each wavevector.", "The phonons' mesh has 105 wavevectors, and a listed mode's share of the heat is that of all its equivalent wavevectors together. The modes nearest Γ also stand for the longer waves that the mesh misses, so their shares, and those of the lowest frequencies, depend on the mesh.", "Tunnelling between branches is in the conductivity, and is left out of the shares of the heat and of the medians.", "Wavevectors q are in the reciprocal axes of the conventional cell.", "The remaining notes are on the crystal's structure and ground state.", "The gap in r²SCAN is typically 20 to 30% too narrow, by our tests."], "caution": "The crystal's structure or ground state is in some doubt; see the notes after the results.", "structure": {"cell": {"a": 6.222, "b": 11.983, "c": 7.246}, "sites": [["Zn", "8c", 0.1344, 0.0953, 0.1083], ["Se", "8c", 0.1098, 0.1425, 0.5439], ["O", "8c", 0.0185, 0.5933, 0.153], ["O", "8c", 0.1585, 0.5654, 0.5292], ["O", "8c", 0.1996, 0.233, 0.9666]], "relaxed_in": "r²SCAN", "starting_structure": "a measured one from the Crystallography Open Database"}, "values": {"conductivity_W_per_m_K": 2.4, "conductivity_by_axis_W_per_m_K": {"a": 3.2, "b": 2.3, "c": 1.9}, "isotopically_pure_conductivity_W_per_m_K": 2.5, "conductivity_in_100_nm_grains_W_per_m_K": 1.9, "conductivity_by_axis_within_one_100_nm_grain_W_per_m_K": {"a": 2.4, "b": 2.0, "c": 1.2}, "frequency_below_which_heat_is_carried_in_100_nm_grains_cm-1": {"50%": 51, "90%": 130}, "percent_of_heat_by_the_lowest_three_branches_in_100_nm_grains": 55, "lattice_thermal_diffusivity_mm2_per_s": 1.0, "isochoric_heat_capacity_MJ_per_m3_K": 2.36, "heat_carriers": {"median_free_path_nm": 22, "median_speed_km_per_s": 2.0, "median_lifetime_ps": 8.4, "percent_of_heat_capacity_that_carries_half_the_heat": 0.78}, "frequency_below_which_heat_is_carried_cm-1": {"50%": 41, "90%": 109}, "percent_of_heat_by_frequency_cm-1": {"0 to 20": 9, "20 to 40": 41, "40 to 60": 20, "60 to 80": 14, "80 to 100": 4, "100 to 120": 4, "120 to 140": 2, "140 to 160": 1, "160 to 180": 1, "over 180": 4}, "percent_of_heat_by_branch": {"1": 29, "2": 22, "3": 14, "4": 5, "5": 4, "6": 3, "7 to 120": 23}, "modes_that_carry_the_most_heat": [{"branch": 3, "at": "q = (0, 0, 1/5)", "equivalent_wavevectors": 2, "frequency_cm-1": 30, "speed_km_per_s": 3.1, "lifetime_ps": 34, "percent_of_heat": 4.6}, {"branch": 2, "at": "q = (1/7, 0, 1/5)", "equivalent_wavevectors": 4, "frequency_cm-1": 29, "speed_km_per_s": 2.8, "lifetime_ps": 24, "percent_of_heat": 4.2}, {"branch": 2, "at": "q = (0, 0, 1/5)", "equivalent_wavevectors": 2, "frequency_cm-1": 21, "speed_km_per_s": 2.2, "lifetime_ps": 57, "percent_of_heat": 4.1}, {"branch": 2, "at": "q = (1/7, 0, 0)", "equivalent_wavevectors": 2, "frequency_cm-1": 26, "speed_km_per_s": 3.2, "lifetime_ps": 36, "percent_of_heat": 4.0}, {"branch": 1, "at": "q = (1/7, 0, 0)", "equivalent_wavevectors": 2, "frequency_cm-1": 16, "speed_km_per_s": 2.1, "lifetime_ps": 83, "percent_of_heat": 3.9}, {"branch": 1, "at": "q = (1/7, 1/3, 1/5)", "equivalent_wavevectors": 8, "frequency_cm-1": 32, "speed_km_per_s": 2.2, "lifetime_ps": 19, "percent_of_heat": 3.7}, {"branch": 1, "at": "q = (1/7, 1/3, 0)", "equivalent_wavevectors": 4, "frequency_cm-1": 22, "speed_km_per_s": 2.0, "lifetime_ps": 36, "percent_of_heat": 3.2}, {"branch": 1, "at": "q = (0, 1/3, 0)", "equivalent_wavevectors": 2, "frequency_cm-1": 15, "speed_km_per_s": 1.7, "lifetime_ps": 59, "percent_of_heat": 2.5}], "heat_capacity_weighted_anharmonic_linewidth_percent_of_frequency": 3.1, "cubic_forces_at_classical_thermal_displacements_percent_of_harmonic": 15, "four_phonon_percent_of_heat_carrying_phonons_scattering": 11, "tunnelling_percent_of_conductivity": 16}, "ground_state": {"method": "r²SCAN", "program": "dft", "energy_above_hull_meV_per_atom": 0, "magnetic_order": "none"}, "notes_on_the_results": {"notes": ["The conductivity would be 11% higher without four-phonon scattering, and unchanged in the relaxation-time approximation.", "Our own correction for the longest sound waves, which phono3py's mesh samples poorly, gives 15% of the conductivity.", "The grains' walls are taken to scatter every phonon. The conductivity in grains includes 0.39 W/(m K) of tunnelling, which was calculated again with the walls' scattering added to the modes' widths. The values by axis within one grain include tunnelling.", "Tunnelling isn't calculated again for the mean values without four-phonon scattering and with one isotope of each element, but is held at 0.39 W/(m K).", "By the fitted force constants, the lowest optical mode at Γ is 43 cm⁻¹, moving the atoms mostly along b, with 47% of its kinetic energy on Se, 31% on Zn and 22% on O; and the lowest mode of the waves that double the cell, at q = (0, 1/2, 0), is 23 cm⁻¹, moving the atoms mostly along c, with 38% of its kinetic energy on Se, 37% on Zn and 26% on O. Under 40 cm⁻¹ the fit can be off by tens of cm⁻¹, and can hide a weak instability. A mode can be low because its atoms are heavy, so these shares needn't show which atom is held most loosely.", "A separate calculation of its harmonic spectrum, by frozen waves, found no imaginary mode at its own wavevectors.", "The remaining notes are on the crystal's structure and ground state.", "Only estimates put some other structures of this formula higher, so one may still be lower. They rest partly on a stored DFT result in the DFT code's r²SCAN+rVV10, shifted by a fit to the scale of the DFT code's r²SCAN, and partly on a structure that a learned potential relaxed, and DFT didn't."]}, "run_times": {"this_property": ["Drawing of randomly displaced supercells: 3 s on 4 vCPUs (AMD EPYC).", "r²SCAN single point, 40 runs: from 10 s (120 atoms, 2 k-points) to 83 s (200 atoms, 6 k-points) on 16 vCPUs (AMD EPYC), summing to 17 min.", "r²SCAN DFPT permittivity and Born charges with their ground state (40 atoms, 18 k-points, further k-points of its own for the field's response): 35 s on 16 vCPUs (Intel Xeon).", "phono3py and FourPhonon, phonon Boltzmann transport with three-phonon scattering and randomly sampled four-phonon processes, after a fit of force constants to given forces (40 atoms, 105 three-phonon q-points): 8.3 min on 16 vCPUs (AMD EPYC).", "Together these used 7.0 vCPU-hours."]}}